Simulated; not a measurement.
{"formula": "SrCuSeF", "space_group": "P4/nmm", "property": "Seebeck coefficient against doping and temperature", "of": {"carriers": "holes"}, "method": {"name": "Boltzmann equation at a constant relaxation time, on HSE06's bands with spin–orbit coupling, as our own script fitted them to its levels and r²SCAN's", "program": "The DFT code and BoltzTraP2 26.3.1", "known_error": "In our only tests with gaps over 1 eV in r²SCAN, on three oxides and TiCoSb, whose gaps reach 2.2 eV, it fell short of all 14 measured coefficients, typically by a third. Our checks add no k-points between the lines that a note describes, so a value can occasionally be off by several times what they show, above all where many bands cross near an edge, as in a supercell."}, "notes": ["Each mass is that of one parabolic band with as many holes and the same conductivity or Seebeck coefficient.", "While one sign of carrier conducts, the coefficient depends on how the relaxation time changes with energy, and not on its length. The second set of values has scattering in proportion to the density of states, which in doped crystals missed measurements by more, nearly always falling short, and sometimes had the wrong sign.", "Doping only moves the Fermi level in the static crystal's bands, which is crude at 10²¹ per cm³. Phonon drag and polarons are left out, and whether the crystal can be so doped or so heated isn't calculated.", "The remaining notes are on the crystal's structure and ground state.", "r²SCAN puts Cu's and Ag's filled d levels too high, so such a compound's gap is typically 0.6 to 1.1 eV too narrow, and can close."], "caution": "Some of these results are doubtful; see the notes after them.", "structure": {"origin_choice": 2, "cell": {"a": 4.05, "c": 8.846}, "sites": [["Sr", "2c", 0.25, 0.25, 0.3392], ["Cu", "2a", 0.75, 0.25, 0], ["Se", "2c", 0.25, 0.25, 0.8318], ["F", "2b", 0.75, 0.25, 0.5]], "relaxed_in": "r²SCAN", "starting_structure": "a calculated one from the Materials Project"}, "values": {"net_doping_per_cm3": [1e+18, 1e+19, 1e+20, 1e+21], "seebeck_coefficient_microvolt_per_K": {"300 K": [546, 349, 167, 64], "600 K": [655, 457, 266, 107], "900 K": [712, 514, 319, 138]}, "seebeck_coefficient_with_scattering_by_density_of_states_microvolt_per_K": {"300 K": [497, 300, 118, 46], "600 K": [592, 395, 205, 78], "900 K": [655, 457, 264, 105]}, "seebeck_coefficient_by_axis_microvolt_per_K": {"a": {"300 K": [546, 349, 168, 64], "600 K": [655, 458, 266, 107], "900 K": [712, 514, 319, 138]}, "c": {"300 K": [null, null, null, null], "600 K": [null, null, null, null], "900 K": [null, null, null, null]}}, "conductivity_over_relaxation_time_1e18_per_ohm_m_s": {"300 K": [0.03, 0.29, 2.7, 23], "600 K": [0.026, 0.25, 2.5, 23], "900 K": [0.024, 0.24, 2.3, 22]}, "conductivity_over_relaxation_time_by_axis_1e18_per_ohm_m_s": {"a": {"300 K": [0.044, 0.44, 4.1, 35], "600 K": [0.038, 0.38, 3.7, 34], "900 K": [0.036, 0.36, 3.5, 33]}, "c": {"300 K": [null, null, null, null], "600 K": [null, null, null, null], "900 K": [null, null, null, null]}}, "fermi_level_below_the_valence_band_top_eV": {"300 K": [-0.1, -0.04, 0.03, 0.19], "600 K": [-0.26, -0.14, -0.02, 0.17], "900 K": [-0.45, -0.27, -0.08, 0.15]}, "conductivity_mass_in_electron_masses": {"300 K": [0.95, 0.96, 1.0, 1.2], "600 K": [1.1, 1.1, 1.1, 1.2], "900 K": [1.2, 1.2, 1.2, 1.3]}, "seebeck_mass_in_electron_masses": {"300 K": [1.5, 1.5, 1.5, 2.2], "600 K": [1.7, 1.8, 1.8, 2.0], "900 K": [1.8, 1.8, 1.8, 1.8]}, "highest_power_factor_over_relaxation_time_1e10_W_per_m_K2_s": {"300 K": 10, "600 K": 28, "900 K": 42}, "doping_at_that_power_factor_per_cm3": {"300 K": 7e+20, "600 K": 7e+20, "900 K": 8e+20}, "seebeck_coefficient_at_that_power_factor_microvolt_per_K": {"300 K": 77, "600 K": 132, "900 K": 158}, "with_a_coefficient_of_at_least_100_microvolt_per_K": {"highest_power_factor_over_relaxation_time_1e10_W_per_m_K2_s": {"300 K": 9.0}, "doping_at_that_power_factor_per_cm3": {"300 K": 4e+20}, "seebeck_coefficient_at_that_power_factor_microvolt_per_K": {"300 K": 101}}, "gap_of_these_bands_eV": 2.42}, "ground_state": {"method": "r²SCAN", "program": "dft", "energy_above_hull_meV_per_atom": 0, "magnetic_order": "none"}, "notes_on_the_results": {"notes": ["The bands are r²SCAN's, corrected by a fit to HSE06's own levels at 41 k-points. Near the edges the fit misses a point that is left out of it by about 2 meV, on average.", "The bands have a gap of 2.42 eV, against a gap of 1.71 eV in r²SCAN with spin–orbit coupling.", "Within 0.3 eV of their top, the valence bands have maxima at Γ (one valley) and at Γ (one valley, 0.13 eV lower).", "The sums count the calculated bands' states within 1.2 eV of the band edges, with BoltzTraP2's limit on the Fermi function's argument (fd._FD_XMAX) set to 60. For the second set, our script finds the mean squared velocity at each energy in bins of 0.005 meV, on up to eight randomly shifted k-meshes.", "BoltzTraP2 interpolated the bands from 262 k-points that symmetry leaves distinct, and misses further points near the edges by about 1 meV. The crystal's lattice planes lie up to 8.8 Å apart, so each k-point near a band edge was put on a line of 12 across the zone, at right angles to those planes. As a check, the sums were repeated with lines of half as many, and with a Fourier series that is smoother from one line to the next, each time with other random shifts. That changes the given tables of Seebeck coefficients and conductivities by 5% or less, with a coefficient's size taken as at least 86 μV/K and at most 500. The values along an axis are null wherever it conducts under 2% as well as the best, since the fit's errors of a few meV can exceed the bands' own dispersion along it.", "The values without an axis are for grains of all orientations side by side. It can conduct under 5% as well along c as it does at best, so the coefficient there is of little use.", "The highest power factor is sought among the dopings of 10¹⁷ to 10²¹ per cm³ that give the coefficient the carriers' own sign, and leave the Fermi level within 0.5 eV of the gap. At 300 K its coefficient is under 100 μV/K in size, so the carriers' own conduction of heat would leave a poor thermoelectric."]}, "run_times": {"this_property": ["r²SCAN+SOC single point with band energies, 4 runs (8 atoms, 64 k-points): from 12 s (bands at 40 k-points) to 21 s (bands at 118 k-points) on 16 vCPUs, summing to 63 s.", "r²SCAN+SOC single point with band energies, 2 runs (8 atoms, 64 k-points): 18 s (bands at 10 k-points) and 20 s (bands at 16 k-points) on 4 vCPUs (AMD EPYC).", "Gaussian-process model of a hybrid's correction to the bands, 3 runs: 1 to 2 s each on 4 vCPUs (AMD EPYC), summing to 4 s.", "HSE06+SOC single point with band energies, 2 runs (8 atoms, 32 k-points, light settings): 75 s (bands at 18 k-points) and 87 s (bands at 13 k-points) on 16 vCPUs (AMD EPYC).", "BoltzTraP2, band interpolation and Boltzmann transport, 3 runs (8 atoms, 8 bands): from 12 s (262 irreducible k-points) to 17 s (200 irreducible k-points) on 4 vCPUs (Intel Xeon), summing to 43 s.", "BoltzTraP2, band interpolation and search for valleys (8 atoms, 8 bands, 150 irreducible k-points): 4 s on 4 vCPUs (Intel Xeon).", "Together these used 66 vCPU-minutes."]}}